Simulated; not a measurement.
{"formula": "SnGe2Se3", "space_group": "P2_1/m", "property": "effective masses", "method": {"name": "r²SCAN+rVV10 without spin–orbit coupling or phonons, as the bare bands' conductivity masses, averaged over each edge's carriers at 300 K", "program": "The DFT code and BoltzTraP2 26.3.1"}, "notes": ["The layers lie in the ab plane.", "A carrier's mass is the harmonic mean over directions.", "The distance to the next band is the least at one k-point, among the states within 0.1 eV of the edge.", "Spin–orbit coupling on its heavy atoms can change the masses markedly.", "Coordinates of k are in the reciprocal axes of the conventional cell."], "caution": "Some of these results are doubtful; see the notes after them.", "values": {"electron_mass_mₑ": 0.15, "electron_masses_by_direction_mₑ": {"at 3° from the normal to the ab plane": 0.081, "along b": 0.14, "at 3° from a": 0.85}, "electron_mass_within_layers_mₑ": 0.24, "electron_density_of_states_mass_mₑ": 0.2, "effective_density_of_conduction_states_at_300_K_per_cm3": 2.2e+18, "conduction_bottom_at": "zone-boundary point k = (0, 0, 0.5)", "distance_to_the_next_conduction_band_eV": 0.87, "hole_mass_mₑ": 0.22, "hole_masses_by_direction_mₑ": {"at 4° from a": 0.83, "across that direction": 0.16}, "hole_mass_within_layers_mₑ": 0.27, "hole_density_of_states_mass_mₑ": 0.43, "effective_density_of_valence_states_at_300_K_per_cm3": 7.1e+18, "valence_top_at": "near k = (0.33, 0, 0.37)", "distance_to_the_next_valence_band_eV": 0.3}, "structure": {"cell": {"a": 6, "b": 3.886, "c": 13.131, "beta": 96.93}, "sites": [["Sn", "2e", 0.015, 0.25, 0.2469], ["Ge", "2e", 0.5082, 0.25, 0.9146], ["Ge", "2e", 0.8414, 0.25, 0.5768], ["Se", "2e", 0.0838, 0.25, 0.8946], ["Se", "2e", 0.2548, 0.25, 0.5499], ["Se", "2e", 0.4578, 0.25, 0.2115]], "relaxed_in": "r²SCAN+rVV10", "starting_structure": "a calculated one from the Alexandria database"}, "ground_state": {"method": "r²SCAN+rVV10", "program": "dft", "energy_above_hull_meV_per_atom": 43, "magnetic_order": "none"}, "notes_on_the_results": {"notes": ["The gap of these bands, 0.25 eV, is well under HSE06's with spin–orbit coupling, 0.43, so a light band's mass is probably too light.", "The remaining notes are on the crystal's structure and ground state.", "In r²SCAN+rVV10, a gap as narrow as this crystal's is often half the real one, or less."], "on_the_method": {"known_error": "These bands' gap is far from HSE06's, which our tests don't cover, and a light band's mass can then be off by a factor of two or more."}}, "run_times": {"this_property": ["r²SCAN+rVV10 single point with band energies, 6 runs (12 atoms, 80 k-points): from 10 s (bands at 52 k-points) to 33 s (bands at 320 k-points) on 16 vCPUs (AMD EPYC), summing to 2.1 min.", "r²SCAN+rVV10 single point with band energies (12 atoms, 80 k-points, bands at 1 k-point): 13 s on 4 vCPUs (AMD EPYC).", "BoltzTraP2, band interpolation and Boltzmann transport (12 atoms, 4 bands, 791 irreducible k-points): 21 s on 4 vCPUs (Intel Xeon).", "Together these used 36 vCPU-minutes."]}}